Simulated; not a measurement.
{"title": "A matched pair for the selective deposition of HfO₂: HfCl₄, with no inhibitor, on CoSi₂(111) and on SiO₂", "precursor": "HfCl₄ [hafnium tetrachloride]", "series": ["Selective deposition: HfCl₄ [hafnium tetrachloride], with no inhibitor, on two surfaces. The first is each member in turn, and the second is amorphous SiO₂ with 4.1 OH per nm²", "Selective deposition: each precursor, with no inhibitor, on two surfaces. The first is bare CoSi₂(111), ending in a Si–Co–Si trilayer, and the second is amorphous SiO₂ with 4.1 OH per nm²"], "method": "Plane-wave PAW DFT, on periodic slabs. Learned potentials quenched any glass and proposed the poses and paths, and r²SCAN+rVV10 refined the lowest, so it gives the structures, bond lengths and charges. The other functionals' energies are single points on those structures, with hybrids only where the slab has a gap. A lower pose or path may exist, and only a few sorts of first reaction were searched.", "known_errors": "Such calculations failed our test of whether they predict a measured selectivity. A kinetic rule, which we fixed beforehand, turned their energies into a call of growth on one surface, on the other, or with no selectivity. It was right for 22 of 50 published cases (44%), where always saying “no selectivity” is right for 25. Of the 25 selective cases it got 6 and had 3 backwards, and it called 9 of the other 25 selective. Where all the functionals agreed it was right for 19 of 38. On 24 further cases it got 11, as does that same guess. This tests the slabs, the energies and that rule together, and says nothing of any one energy's accuracy. The simpler comparisons of rates that are given here weren't tested themselves, and neither they nor the methods' agreement should be read as a forecast of whether or where a film grows. Each surface is one small, ideal patch, which is taken to stay as it is. A rate is that of the most reactive site that was found, however scarce, so a face with few such sites can seem as reactive as one with many. Steps, grain boundaries, dirt, later reactions, the precursor's decomposition in the gas and the growth of nuclei are left out, so a ratio of first steps' rates isn't a film's selectivity. This method's transition states missed our check against measurements: r²SCAN+rVV10 put 18 of 19, mostly of small molecules on silicon and metals, lower against the gas than experiments do, and was off by 0.38 eV on average (76% of their mean size, or 3.7 decades in a rate at 250 °C), and rev-vdW-DF2 by 0.30 eV (59%). A second check judged r²SCAN+rVV10's mean errors by pass marks that we fixed beforehand. Its measurements are mostly of small molecules, and its desorptions mostly of weakly bound ones, near 200 K. The 55 free-energy barriers to desorption from metals were 22% off, mostly too high, which passes, but is no better than guessing one value for all (rev-vdW-DF2 was 30% off, mostly too low, and misses). Without Au and Ag r²SCAN+rVV10's error is 32%, which would miss. The 31 on bare oxides and graphite were 18% off, which passes (rev-vdW-DF2 was 29% off, and misses). The 20 prefactors of desorption were 1.5 decades off, mostly too high, which only just passes, but is no better than guessing one value for all. The 16 free-energy barriers to a first reaction on metals were 26% off, mostly too low, which misses (rev-vdW-DF2 was 26% off, mostly too low, and misses). The 14 free-energy barriers to a layer's decomposition on metals were 51% off, mostly too high, which misses, and is no better than guessing one value for all (rev-vdW-DF2 was 50% off, and misses). The worst was four times too high, in a perfect layer that left its fragments no free site, and 3 more layers gave no value. The 10 chances that a precursor reacts at a collision were 4.2 decades off, too high in 8, which misses, and is no better than guessing one value for all (rev-vdW-DF2 was 4.0 decades off, too high in 8, and misses). About half of those references are our estimates from the dose that saturates a face, whereas the calculation is for its best site. The 12 chances that H₂ or CH₄ reacts at a collision with a metal were 1.6 decades off, too high in 12, which passes (rev-vdW-DF2 was 1.0 decades off, too high in 10, and passes). The 43 full layers' densities were 27% off, which misses. On metals the outcome was right for 42 of 43 molecules that react on heating, and 18 of 27 that leave whole, which misses. Another 5 of its slowest cases hadn't ended. No rate was checked for a precursor of Mo, Ru or Hf, on a native oxide, or for any precursor on a layer. The SiO₂ slab isn't in its lowest form. The values here count from the slab as it was prepared, unless they say otherwise.", "definitions": "Energies are electronic ones, in eV, with no zero-point term. A binding energy, a top and a reaction energy count from the surface and the molecule apart, and are negative where they lie lower. A reaction's top is its highest saddle, or what stands in for one, and its products may lie higher still. Its barrier is that top above the whole molecule's bound state, as it's given. No barrier was searched between that state and the gas or a path's start, so the desorption barrier is taken as the binding's size. A reaction's values are those of the site where its path was followed, and its product may lie lower at another. A table of the fastest reaction's rates takes each method's own fastest at each temperature. A star marks what is bound to the surface, and ·H a molecule or ligand that has taken up a hydrogen.", "rates": {"about": "Rates are by transition-state theory, from each named method's energies on r²SCAN+rVV10's structures, with a value for each temperature. The spread is the range of the methods' logarithms. rev-vdW-DF2 and optB88-vdW are close kin, so their agreement shows little. Gases are ideal, with their translation, rigid rotation, symmetry number and spin. Calculated vibrations are r²SCAN+rVV10's harmonic ones, of the whole molecule and of the surface's light atoms that it engages. A small imaginary one counts as real, and any under 50 cm⁻¹ is raised to that. Estimated vibrations come from a rule of ours, which turns a gas's rigid motions into soft vibrations and is fitted to calculated ones, so their prefactors are only typical ones. On 919 calculated states, most of them outside that fit, it misses the free energy's thermal part by 12% on average (about 13-fold in a rate at 280 °C), and by far more with bulky ligands, so it's shifted to match a like calculated state where there is one. Every site is taken to cover 0.2 nm², to match the calculated one, to ignore its neighbours and to trap each molecule that strikes it while it's empty. Desorption follows from that by detailed balance. “At once” marks a constant over kT/h, about 10¹³ s⁻¹, where this theory fails and no spread is given. A reaction's rate is how fast an unreacted site is converted for good, if that were its only reaction. A product can fall back until its by-product leaves, or until a further step uses it up, which is assumed to take a second. Only the time that a site spends unreacted is counted, so a rate can exceed that step's. The rate includes the wait for a molecule, so it can't exceed the collisions, and methods that all reach that limit may still differ on the barrier. Tunnelling, other conformers and a weakly bound molecule's free gliding are left out, so the spread isn't the whole error. These are single steps on an ideal face, and not rates of growth.", "celsius": [150, 250, 350], "pressures_Pa": {"precursor": 10}}, "surfaces": {"CoSi₂(111)": {"is": "bare CoSi₂(111), ending in a Si–Co–Si trilayer", "work_function_eV": {"r²SCAN+rVV10": 5.33}}, "SiO₂": {"is": "amorphous SiO₂ with 4.1 OH per nm²", "note": "This is one patch of 1.5 nm² of one glass, whose sites differ from each other and from other patches'. It has strained small rings, and hollows about 5 Å deep.", "slab's_band_edges_from_the_vacuum_eV": {"r²SCAN+rVV10": {"highest_filled": -8.15, "lowest_empty": -1.93}, "HSE06-D3(BJ)": {"highest_filled": -9.09, "lowest_empty": -1.75}}}}, "precursor_on_the_clean_surfaces": {"CoSi₂(111)": {"cell": "1.10 nm², 81 atoms before the gas, 3×3 k-points and 510 eV", "whole_molecule": {"held_by": "2 bonds between its Cl and the face's Si and 1 bond between its Hf and the face's Si", "shortest_distances_Å": {"its Cl to the face's Si": 2.32, "its Hf to the face's Si": 3.31}, "its_most_stretched_bond": "Hf–Cl, by 10%", "bader_charge_of_the_bound_molecule_e": -0.36, "binding_energy_eV": {"r²SCAN+rVV10": -1.15, "rev-vdW-DF2": -0.79, "optB88-vdW": -0.77, "spread": "0.38 eV (33%)"}, "vibrations": "calculated", "desorption": {"log10_prefactor_per_second_at_250_C": 17.0, "log10_rate_constant_per_second": {"r²SCAN+rVV10": [4.6, 7.0, 8.6], "rev-vdW-DF2": [8.9, 10.5, 11.5], "optB88-vdW": [9.2, 10.7, 11.7], "spread": [4.6, 3.7, 3.1]}}}, "fastest_reaction_by_r²SCAN+rVV10_at_250_C": {"equation": "HfCl₄ → HfCl₃* + Cl*", "doubts": ["Some of these results are doubtful; see the notes after them."], "sort": "scission of its Hf–Cl bond", "lengths_at_its_top_Å": {"Hf–Cl, parting": 2.8}, "bader_charge_of_the_gas's_atoms_at_its_end_e": -0.28, "barrier_eV": {"r²SCAN+rVV10": 0.06, "rev-vdW-DF2": -0.01, "optB88-vdW": -0.06, "spread": "0.12 eV"}, "top_eV": {"r²SCAN+rVV10": -1.09, "rev-vdW-DF2": -0.8, "optB88-vdW": -0.82, "spread": "0.29 eV (27%)"}, "reaction_energy_eV": {"r²SCAN+rVV10": -1.26, "rev-vdW-DF2": -0.97, "optB88-vdW": -0.97, "spread": "0.29 eV (23%)"}, "vibrations": "calculated and estimated", "log10_prefactor_per_second_at_250_C": 13.1, "notes_on_the_results": {"doubts": ["By r²SCAN+rVV10 at 250 °C its product mostly falls back, so its rate rests on the assumed further step, and would be higher if that is quicker, as when its parts move apart on the metal or one of them desorbs.", "Its top has no imaginary vibration among the atoms that were moved, so it's very flat, or needs more of the face to move.", "One of its bonds parts where no saddle was located, so its saddle is that of another stage."]}}, "log10_rate_of_the_fastest_reaction_per_site_per_second": {"r²SCAN+rVV10": [0.7, -1.8, -3.6], "rev-vdW-DF2": [-2.6, -4.6, -6.0], "optB88-vdW": [-2.6, -4.6, -5.9], "spread": [3.3, 2.8, 2.4]}}, "SiO₂": {"cell": "1.45 nm², 101 atoms before the gas, 1×1 k-points and 540 eV", "whole_molecule": {"held_by": "2 bonds between its Hf and the face's O and 2 hydrogen bonds between its Cl and the face's H", "shortest_distances_Å": {"its Hf to the face's O": 2.32, "its Cl to the face's H": 2.36}, "its_most_stretched_bond": "Hf–Cl, by 6%", "bader_charge_of_the_bound_molecule_e": -0.04, "binding_energy_eV": {"r²SCAN+rVV10": -1.32, "rev-vdW-DF2": -1.03, "optB88-vdW": -1.28, "HSE06-D3(BJ)": -1.36, "ωB97M-V": -1.44, "spread": "0.41 eV (31%)"}, "vibrations": "calculated", "desorption": {"log10_prefactor_per_second_at_250_C": 17.4, "log10_rate_constant_per_second": {"r²SCAN+rVV10": [3.0, 5.7, 7.6], "rev-vdW-DF2": [6.4, 8.5, 9.9], "optB88-vdW": [3.5, 6.2, 8.0], "HSE06-D3(BJ)": [2.5, 5.4, 7.3], "ωB97M-V": [1.6, 4.6, 6.7], "spread": [4.8, 3.9, 3.2]}}}, "fastest_reaction_by_r²SCAN+rVV10_at_250_C": {"equation": "O–H* + HfCl₄ → O–HfCl₃* + HCl", "sort": "exchange of its Cl with the face's O–H", "lengths_at_its_top_Å": {"O–H, parting": 1.39, "H–Cl, forming": 1.43, "Hf–O, forming": 2.1}, "barrier_eV": {"r²SCAN+rVV10": 0.59, "rev-vdW-DF2": 0.57, "optB88-vdW": 0.59, "HSE06-D3(BJ)": 0.63, "ωB97M-V": 0.72, "spread": "0.15 eV (25%)"}, "top_eV": {"r²SCAN+rVV10": -0.73, "rev-vdW-DF2": -0.47, "optB88-vdW": -0.69, "HSE06-D3(BJ)": -0.73, "ωB97M-V": -0.72, "spread": "0.26 eV (36%)"}, "reaction_energy_with_the_by_product_in_the_gas_eV": {"r²SCAN+rVV10": -0.56, "rev-vdW-DF2": -0.43, "optB88-vdW": -0.59, "HSE06-D3(BJ)": -0.66, "ωB97M-V": -0.67, "spread": "0.24 eV (43%)"}, "desorption_barrier_of_the_by_product_eV": {"r²SCAN+rVV10": 0.5, "rev-vdW-DF2": 0.4, "optB88-vdW": 0.49, "HSE06-D3(BJ)": 0.43, "ωB97M-V": 0.49, "spread": "0.10 eV (20%)"}, "vibrations": "calculated", "log10_prefactor_per_second_at_250_C": 12.5}, "log10_rate_of_the_fastest_reaction_per_site_per_second": {"r²SCAN+rVV10": [4.2, 4.1, 4.0], "rev-vdW-DF2": [4.1, 3.7, 3.1], "optB88-vdW": [4.2, 4.1, 4.0], "HSE06-D3(BJ)": [4.2, 4.1, 4.0], "ωB97M-V": [4.1, 4.1, 4.0], "spread": [0.1, 0.4, 0.9]}}}, "comparison": {"about": "These are calculated steps on ideal slabs, and no forecast of whether or where a film grows, even where the methods agree. A rule that we built on such steps called 22 of 50 published cases of selective deposition rightly (44%), where always saying “no selectivity” gets 25. What follows comes from the same states as the rates above. The precursor's uptake is how often an empty site gains it for at least a second. Where the bound molecule stays that long, every collision is assumed to count, less any that a calculated saddle before that state turns back. Otherwise it's the collisions times the chance of its likeliest reaction that leaves its central atom there. It has a range where a product can fall back or carry that atom off, or where the whole molecule, if it ignored its neighbours, would fill most sites but leaves within a second, as the further step that uses that state up takes a second or no time. Where r²SCAN+rVV10 has a by-product leave within that second, its calculated exit is the further step, and gives no range.", "log10_of_the_precursor's_uptake_on_CoSi₂(111)_over_that_on_SiO₂": {"r²SCAN+rVV10": ["-3.3 to 0.0", "-5.9 to 0.0", "-7.6 to 0.0"], "rev-vdW-DF2": ["-6.7 to 0.1", "-8.3 to 0.4", "-9.0 to 1.0"], "optB88-vdW": ["-6.7 to 0.0", "-8.7 to 0.0", "-9.9 to 0.0"], "spread": [3.4, 2.8, 2.3]}, "at_250_C": "By r²SCAN+rVV10, on CoSi₂(111) the precursor is taken up by reacting (HfCl₄ → HfCl₃* + Cl*), at about 10^-2 s⁻¹, or at about 10^4 s⁻¹ if that product, which can fall back, is used up at once. On CoSi₂(111) part of that reaction's way has no calculated top, so the rate may be too high. On SiO₂ the precursor is taken up by reacting (O–H* + HfCl₄ → O–HfCl₃* + HCl), at about 10^4 s⁻¹. Its calculated uptake is left undecided between the two by all 3 methods."}, "run_times": {"about": "Measured hours of all the calculations that this pair draws on, most of which other records share. A card is a GPU.", "programs": ["dft", "dft", "PET-MAD-S 1.6.0", "simple-dftd3 1.7"], "r²SCAN+rVV10": {"core_hours": 184.48}, "rev-vdW-DF2": {"core_hours": 7.8}, "optB88-vdW": {"core_hours": 14.42}, "HSE06-D3(BJ)": {"core_hours": 0.09, "card_hours": 0.02}, "ωB97M-V": {"core_hours": 0.2, "card_hours": 0.05}, "searches, and other runs": {"core_hours": 61.7, "card_hours": 0.03}}}